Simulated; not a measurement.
{"formula": "La3Co2Ni7", "space_group": "R-3m", "property": "magnetocrystalline anisotropy and orbital moments", "method": {"name": "r²SCAN with spin–orbit coupling, in the projected form, by second variation, summed by tetrahedra", "program": "dft", "known_error": "On 20 ferromagnetic metals in our tests, given their measured structures and orders, it had the measured easy direction for 16 and the anisotropy constant within a factor of two for 10, but another order can reverse its sign. r²SCAN has no unique form for spins that can tilt. On 60 random magnets with small cells, in the DFT code but with smearing, older PAW data and coarser k-meshes, the spin–orbit part in its multicollinear form, which we trust less, differed from the projected form's by a median of 21%, and had the other sign for 6. In the projected form, second variation came within 10% of self-consistent runs for 56 of the 58 of those that had both."}, "notes": ["The anisotropy is for 0 K, and includes the dipolar energy. We haven't tested the orbital moments against measurements.", "An element's sites are numbered as they come in the structure.", "The remaining notes are on the crystal's structure and ground state.", "r²SCAN puts the magnetic metals Cr, Fe and Co too low in energy beside many of their compounds, so one that has been made can seem unstable, most of all where that element is among its competing phases.", "r²SCAN can give a metal moments that are too large, or that the real one lacks, and can choose the wrong order."], "caution": "The crystal's structure or ground state is in some doubt; see the notes after the results.", "structure": {"cell": {"a": 5.022, "c": 24.94}, "sites": [["La", "3a", 0, 0, 0], ["La", "6c", 0, 0, 0.1376], ["Co", "6c", 0, 0, 0.3326], ["Ni", "3b", 0, 0, 0.5], ["Ni", "18h", 0.1657, 0.8343, 0.4128]], "relaxed_in": "r²SCAN", "starting_structure": "a calculated one from the Alexandria database"}, "values": {"anisotropy_constant_MJ_per_m3": 1.11, "anisotropy_energy_meV_per_magnetic_atom": 0.63, "easy_axis": "c", "direction_is_clear_of_the_k_point_error": true, "orbital_moments_μB": {"spins along c": {"La1": -0.026, "La2": -0.006, "Co": 0.129, "Ni2": 0.021}, "spins along a": {"La1": -0.007, "La2": -0.003, "Co": 0.081, "Ni2": 0.02}}}, "ground_state": {"method": "r²SCAN", "program": "dft", "energy_above_hull_meV_per_atom": 59, "magnetic_order": "antiferromagnetic", "kind_of_order_is_decided_in_this_method": false}, "notes_on_the_results": {"notes": ["In the calculated order, spins are parallel out to 7.67 Å, and opposed in all of the Co–Co pairs at 8.35 Å and in none at 8.70 Å. The real crystal's pattern can be another.", "Spin–orbit coupling is added to the collinear state by second variation. In r²SCAN the spin moments within atomic spheres are La1 ±0.13, La2 ±0.05, Co ±1.72, Ni2 ±0.29 μB.", "The easy axis is c. Spins at right angles to it, along a, cost 0.63 meV per magnetic atom more, so K = 1.11 MJ/m³, to within about 0.09 from the k-points and how they are summed.", "In meV per magnetic atom, the energy along a less that along c is made of +0.54 from spin–orbit coupling in second variation with smearing, +0.11 from removing the smearing and −0.02 from the dipolar fields between the atoms (without a sample's shape). Half the change in each element's spin–orbit energy is La −0.09, Co +0.61, Ni +0.02. That splits what two elements cause together equally between them, and would add up to the first part if second order were exact.", "Orbital moments are means over a site's atoms, projected on orthogonalised (Löwdin) atomic orbitals, in second variation, and positive where parallel to the atom's spin.", "The dipolar part is summed over the spin density of the run without spin–orbit coupling. It leaves out each atom's field on itself, taking an atom to be all the points that lie nearest to it.", "In its projected form, r²SCAN sees the spin density only along the direction that is being tested, so a tilt of the spins away from that direction has no exchange field.", "By the DFT code's own check, the state without spin–orbit coupling may be unstable. No lower one was sought, and it could have another anisotropy.", "The finest k-mesh has 3,456 points. The directions' energies are summed on it by tetrahedra, which have no smearing but converge more slowly with the k-mesh. The density, the spin and orbital moments and the elements' shares have a Gaussian smearing of 0.1 eV. The PAW data and the cutoff, of 561 eV, are the defaults of the DFT code.", "The remaining notes are on the crystal's structure and ground state.", "The magnetic order is undecided, since the lowest states are too close to rank with confidence."]}, "run_times": {"this_property": ["r²SCAN single point (24 atoms, 128 k-points, spin-polarised): 59 s on 8 vCPUs (Intel Xeon).", "NumPy and SciPy, dipolar sum over the spin density: 17 s on 8 vCPUs (Intel Xeon).", "r²SCAN single point with force-theorem magnetic anisotropy, continued from the converged state, 3 runs (24 atoms, 128 k-points, spin-polarised): from 2.7 min to 20 min (3,456-point k-mesh for the non-self-consistent bands) on 8 vCPUs (Intel Xeon), summing to 32 min.", "Together these used 4.5 vCPU-hours."]}}